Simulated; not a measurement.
{"formula": "CuMgVO4", "space_group": "Cmcm", "property": "point defect", "of": {"defect": "V on Mg's site"}, "method": {"name": "r²SCAN supercell at one k-point, searched from several starting structures in PBEsol, relaxed in VASP, given its energies by single points in our DFT code, corrected for its size, and set against HSE06's band edges", "program": "VASP 6.6.1 for the supercells' structures, with our DFT code for their energies, our DFT code for the band edges and the permittivity, and pydefect 0.10.1 for the correction", "known_error": "This sort of defect wasn't checked systematically, but donors' levels deeper than 0.1 eV were 0.4 eV from measured ones on average, and anion vacancies' 0.6 eV; formation energies were 0.5 eV off for Schottky and Frenkel pairs, nearly all in halides, and a like calculation of neutral oxygen vacancies was 0.8 eV off. All those tests but the oxygen vacancies' had VASP's energies for the supercells, and not our DFT code's. The cells weren't relaxed again in our DFT code, which would usually change the energies only slightly. A capture's relaxation and emission peak are more sensitive to that."}, "notes": ["Charges from +3 to −3 were calculated, in a supercell of 84 atoms whose images lie 9.6 Å apart. There, at one mean-value k-point, away from Γ, VASP relaxed 38 defect structures with PBEsol, and then, with r²SCAN, the best at each charge that the defect held. A relaxation stops, often at its first step in the second functional, once it is predicted to gain under 4 meV more in the first or 8 meV in the second, and that gain is counted. One that runs out of steps may have up to 50 meV left. The size correction (after Kumagai and Oba) uses a static permittivity of 9.6 to 16.5 by axis.", "The remaining notes are on the crystal's structure and ground state.", "r²SCAN binds monovalent Cu in oxides too weakly against divalent Cu and the metal, by about 0.1 eV for each Cu atom in our test against measurement. So it makes Cu₂O unstable against CuO and Cu, though the real one is stable.", "r²SCAN puts Cu's and Ag's filled d levels too high, so such a compound's gap is typically 0.8 to 1.5 eV too narrow, and can close."], "caution": "Some of these results are doubtful; see the notes after them.", "structure": {"cell": {"a": 5.7, "b": 8.624, "c": 6.246}, "sites": [["Cu", "4c", 0, 0.3362, 0.25], ["Mg", "4a", 0, 0, 0], ["V", "4c", 0, 0.6436, 0.25], ["O", "8f", 0, 0.2412, 0.5299], ["O", "8g", 0.2479, 0.0231, 0.25]], "relaxed_in": "r²SCAN", "starting_structure": "a calculated one from the Materials Project"}, "values": {"host_band_gap_eV": 2.64, "stable_charges": [2, 1, 0], "further_charges_may_be_stable": true, "transition_levels": [{"charges": "+2/+1", "above_valence_band_eV": 0.52, "below_conduction_band_eV": 2.12}, {"charges": "+1/0", "above_valence_band_eV": 1.43, "below_conduction_band_eV": 1.21}], "formation_energy_with_fermi_level_at_valence_band_top_eV": {"+3": -0.4, "+2": -0.61, "+1": -0.09, "0": 1.34, "-1": 4.07}, "formation_energy_with_fermi_level_in_mid_gap_eV": 1.23, "growth_for_these_energies": {"favours_the_defect": "most", "chemical_potentials_from_elements_at_0_K_eV": {"V": -4.99, "Mg": -4.92}, "in_equilibrium_with": ["the phases into which the crystal would decompose, in its place", "elemental Cu", "solid CuO from the Materials Project", "solid Mg₂V₂O₇ from the Materials Project", "solid Cu₂V₂O₇ from the Materials Project"]}, "opposite_growth": {"chemical_potentials_from_elements_at_0_K_eV": {"V": -5.14, "Mg": -4.76}, "in_equilibrium_with": ["the phases into which the crystal would decompose, in its place", "elemental Cu", "solid CuO from the Materials Project", "solid Mg₂V₂O₇ from the Materials Project", "solid Mg₃V₂O₈ from the Materials Project"], "adds_to_formation_energy_eV": 0.32}, "unpaired_electrons": {"+2": 1, "+1": 2, "0": 3}, "capture_of_a_carrier": {"charge_before": 0, "captures": "hole", "zero_phonon_line_eV": 1.43, "relaxation_energy_eV": 0.34, "mean_phonon_energy_meV": 64, "huang_rhys_factor": null, "classical_barrier_to_nonradiative_capture_eV": null, "emission_peak_if_radiative_eV": 1.09, "emission_width_at_300_K_eV": 0.38}}, "ground_state": {"method": "r²SCAN", "program": "our DFT code", "energy_above_hull_meV_per_atom": 19, "magnetic_order": "none"}, "notes_on_the_results": {"notes": ["Aligned by the mean electrostatic potential, HSE06's valence-band top lies 0.94 eV below r²SCAN's, and its conduction-band bottom 0.35 eV above r²SCAN's, whose gap is 1.35 eV with the supercell's settings. Unless it is said below, a deep level stays put while those edges move, so its depth changes by that edge's shift.", "The formation energies and levels are from single points in our DFT code with r²SCAN, at the same k-point, on the structures that VASP relaxed: the perfect cell's and the defect's at charges of +3, +2, +1, 0 and −1. The elements' energies are our DFT code's too, as the chemical potentials are. The structures, the spins, the orbitals that decide which states count and the relaxation that follows a capture are VASP's. So are r²SCAN's own gap and band edges above, and the energy by which the perfect crystal traps a carrier, which therefore compares only roughly with the energies here. Any other structure's energy is VASP's, plus the two codes' difference at the nearest of those charges.", "No negative state was found to be stable in the gap (though the crossing (0/−1) lies only 0.09 eV inside the conduction band).", "At a charge of +2, with one unpaired electron and 62% of the atoms' spin on one V, it has 6 O at 1.98 Å, where Mg had 6 O at 2.09 to 2.12 Å. At a charge of +1, with two unpaired electrons and 78% of the atoms' spin on one V, it has 6 O at 2.03 Å, where Mg had 6 O at 2.09 to 2.12 Å. At a charge of 0, with three unpaired electrons and 65% of the atoms' spin on one V, it has 6 O at 2.02 to 2.07 Å, where Mg had 6 O at 2.09 to 2.12 Å.", "These energies put the crystal 19 meV per atom above its competing phases of other formulas, which is within the functional's error, so it is taken as level with them, which narrows the chemical potentials' range or fixes them.", "At a charge of 0 the defect can capture a hole from the valence-band top, which frees 1.43 eV. The atoms then move, by 0.6 amu^½ Å in mass-weighted distance, and give 0.34 eV to phonons, so the emission peaks at 1.09 eV. Of that relaxation, 0.20 eV is the correction for the cell's size, mostly for the ions' polarisation beyond it. The motion and its forces are only those within the cell. By the forces that set off that motion, the phonons' mean energy is 64 meV. That makes the band 0.35 eV wide at half its height in the cold, and 0.38 eV at 300 K. The classical barrier to capture and the Huang–Rhys factor are too sensitive to the small forces that were left on the initial structure to be given. Any error in HSE06's gap passes into these energies. Stiff modes rule the phonons' mean energy, so a Huang–Rhys factor made from it would be a lower bound. This isn't the light of a transition within V's own d or f shells, which wasn't calculated. The hole is taken from its band's edge, though by this method it first traps itself in this crystal, by 0.19 eV, which would lower the zero-phonon line by as much. In our tests in GaN, this method's emission peaks were 0.15 to 0.9 eV too low.", "Where V has a partly filled d or f shell, its levels are less sure, since r²SCAN misplaces such a shell. At a charge of +3 a state with two unpaired electrons lay lowest in PBEsol, but had some of its charge in a band. So the one that was kept, with no unpaired electrons, may be an excited state, and that charge more stable than it seems.", "O₂ is taken as no richer than at 1000 K and 1 bar, and all else is at 0 K. With the Fermi level less than 0.30 eV above the valence-band top its energy is below zero, so it would form until it had pushed the Fermi level back.", "At a charge of +3 and −1, where it isn't stable, the last carriers may be the band's own, which only so small a cell holds near the defect. The level (+2/+1) lies inside r²SCAN's own valence band, and would leave the gap if it moved with that edge to HSE06's. Only the nearest neighbours are listed, so longer bonds may be left out. In such a compound of V, HSE06's gap may be too wide as well as too narrow, and the levels' depths err with it. The edges' error also passes into the formation energies of charged states, and of those with a shallow or localised carrier."]}, "run_times": {"this_property": ["Our DFT code, r²SCAN single point (14 atoms, 60 k-points): 9 s on 4 vCPUs (AMD EPYC).", "Our DFT code, HSE06 single point with band energies (14 atoms, 180 k-points, bands at 3 k-points): 1.7 min on 16 vCPUs (AMD EPYC).", "Our DFT code, r²SCAN single point with band energies (14 atoms, 180 k-points, bands at 4 k-points): 14 s on 4 vCPUs (AMD EPYC).", "Our DFT code, r²SCAN DFPT Γ-point phonons, permittivity and Born charges with their ground state (14 atoms, 128 k-points, further k-points of its own for the field's response): 36 s on 16 vCPUs (AMD EPYC).", "pydefect, finite-size charge corrections, 44 runs: 2 to 4 s each on 4 vCPUs, summing to 1.9 min.", "Our DFT code, r²SCAN single point, 6 runs (84 atoms, 1 k-point): from 25 s to 5.1 min (spin-polarised, charged cell) on 4 vCPUs (Intel Xeon), summing to 15 min.", "Its runs, timed or not, include those on the perfect crystal, and any on an element, but not those behind its hull of competing phases."]}}